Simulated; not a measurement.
{"formula": "CsCe2Cl6", "space_group": "P-31m", "property": "band gap", "method": {"name": "HSE06, without phonons or spin–orbit coupling", "program": "dft", "known_error": "We have no test on such magnets, and in our tests on 44 magnetic insulators of 3d metals HSE06 missed the measured gap by 0.7 eV on average."}, "notes": ["The least direct gap is taken within one spin.", "The remaining notes are on the crystal's structure and ground state.", "r²SCAN+U can choose the wrong magnetic order, or give one to a crystal that really has none."], "caution": "The crystal's structure or ground state is in some doubt; see the notes after the results.", "structure": {"cell": {"a": 7.549, "c": 7.362}, "sites": [["Cs", "1a", 0, 0, 0], ["Ce", "2d", "1/3", "2/3", 0.5], ["Cl", "6k", 0.3745, 0, 0.2846]], "relaxed_in": "r²SCAN+U (U = 1 eV on Ce)", "starting_structure": "a calculated one from the Alexandria database"}, "values": {"band_gap_eV": 0.77, "gap_type": "indirect", "valence_top_at": "A", "conduction_bottom_at": "M", "least_direct_gap_eV": 0.86, "least_direct_gap_at": "M", "sizes_of_the_largest_moments_within_atomic_spheres_μB": {"Ce": 1.28}}, "ground_state": {"method": "r²SCAN+U", "program": "dft", "energy_above_hull_meV_per_atom": 47, "band_gap_eV": 0.14, "magnetic_order": "ferromagnetic", "kind_of_order_is_decided_in_this_method": false}, "notes_on_the_results": {"notes": ["Both edges belong to the majority spin.", "The remaining notes are on the crystal's structure and ground state.", "The crystal lies 47 meV per atom above another structure of this formula, one built by analogy with a form of KCe₂Cl₆, in space group C2/c.", "The lowest calculated mixture of competing phases rests on the fitted energy of Ce, with which that metal's compounds are usually off by 0.1 eV for each of its atoms, and seldom by over 0.3. Alloys and other metal-rich compounds of Ce are left out in r²SCAN+U, and one of them might lower the mixture.", "The magnetic order is undecided, since an order that lay near or below parallel spins in rougher runs has no final run on this structure.", "A distortion to a lower symmetry strains the crystal by up to 0.4% and shifts atoms by up to 0.05 Å, which is averaged out in the structure that is given."]}, "run_times": {"this_property": ["HSE06 single point with band energies, 3 runs (9 atoms, 3×3×3 k-mesh, spin-polarised): from 8.8 min to 12 min (both of those: bands at 10 k-points) on 16 vCPUs (Intel Xeon), summing to 30 min.", "PBEsol+U single point, 2 runs (9 atoms, 8 k-points, spin-polarised): 7 to 16 s each on 4 vCPUs (AMD EPYC).", "PBEsol+U search for the lowest filling of the orbitals (9 atoms, 8 k-points, spin-polarised, light settings): 92 s on 4 vCPUs (AMD EPYC).", "Together these used 8.2 vCPU-hours."]}}